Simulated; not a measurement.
{"material": "amorphous Ge₁₃Te₅₅Se₃₂", "nominal_atomic_percent": {"Ge": 13.0, "Se": 32.0, "Te": 55.0}, "how_its_cells_were_made": "A learned potential (a NEP) cooled 6 melts of about 100 atoms (starting temperature 1200 K) at 0.7 K/ps, under 0.3 GPa, and another, PET-MAD, annealed them. VASP, in r²SCAN+rVV10 without spin, then relaxed each glass's atoms and volume at 0 K. The melts were cooled under a load, which was chosen to bring six trial glasses near their measured densities. So fast a quench leaves more disorder than a real glass has, and the composition may really crystallise or unmix.", "cell": "Number 5 of 6. One cell's values scatter about the glass's.", "atoms_in_the_cell": {"Ge": 13, "Se": 32, "Te": 55}, "structure": {"method": "A learned potential's quench, last relaxed in r²SCAN+rVV10 by our DFT code.", "cubic_cell_side_angstrom": 15.138, "positions_angstrom": {"Ge": [[6.48, 9.51, 6.13], [5.27, 8.45, 3.33], [10.84, 2.48, 9.68], [8.59, 9.01, 13.74], [3.33, 9.62, 8.62], [11.96, 8.77, 15.13], [10.5, 0.83, 0.71], [2.12, 10.15, 3.69], [4.69, 1.12, 10.52], [2.26, 13.08, 1.69], [8.27, 12.66, 14.0], [7.34, 3.25, 9.91], [3.17, 7.46, 10.89]], "Se": [[1.79, 0.28, 1.54], [7.46, 8.96, 11.62], [7.34, 14.22, 0.38], [12.23, 0.61, 10.09], [5.24, 14.25, 9.39], [14.2, 8.73, 14.31], [9.76, 3.01, 1.29], [7.57, 10.65, 15.12], [8.57, 6.93, 14.91], [3.38, 9.01, 2.0], [5.09, 6.31, 11.66], [11.66, 3.41, 7.59], [6.26, 1.6, 2.33], [2.09, 12.18, 14.58], [1.19, 6.7, 11.94], [8.46, 8.77, 7.26], [8.75, 1.44, 9.25], [12.79, 10.55, 11.22], [4.89, 7.8, 5.59], [4.4, 12.69, 2.61], [2.36, 1.21, 10.92], [9.39, 7.16, 3.76], [5.15, 2.96, 9.09], [7.36, 3.39, 12.3], [3.15, 9.83, 11.01], [0.53, 11.64, 2.59], [3.34, 7.23, 8.51], [6.13, 6.46, 2.26], [10.79, 9.78, 13.32], [12.78, 0.84, 1.45], [10.65, 12.99, 13.65], [7.27, 12.89, 11.84]], "Te": [[11.38, 4.24, 11.58], [0.96, 0.47, 5.13], [7.57, 4.0, 5.8], [6.81, 14.93, 5.84], [12.91, 5.53, 3.42], [13.25, 9.43, 3.76], [0.91, 3.22, 13.99], [11.12, 6.29, 0.01], [14.8, 5.94, 8.38], [8.49, 12.82, 5.95], [11.4, 10.45, 1.87], [14.22, 3.24, 7.89], [3.66, 14.62, 7.41], [10.29, 8.88, 5.46], [2.54, 14.58, 12.92], [14.63, 12.5, 14.65], [11.2, 7.65, 9.09], [6.17, 1.02, 12.64], [4.77, 4.84, 3.64], [1.03, 8.4, 5.24], [2.56, 4.45, 2.02], [13.47, 11.71, 5.36], [3.45, 11.99, 4.94], [1.39, 4.76, 4.86], [10.33, 13.29, 8.06], [1.62, 4.15, 11.44], [12.41, 14.25, 3.3], [9.32, 14.05, 2.07], [14.11, 4.93, 0.84], [1.39, 13.33, 8.64], [7.04, 10.36, 3.73], [13.21, 8.06, 10.83], [10.06, 4.9, 4.66], [4.24, 4.11, 14.76], [14.12, 2.32, 10.76], [11.93, 0.88, 5.39], [8.62, 11.05, 10.72], [15.04, 11.69, 10.71], [2.44, 2.47, 6.31], [5.61, 10.78, 8.21], [9.07, 5.83, 11.58], [14.3, 13.9, 12.35], [11.88, 11.08, 7.6], [14.13, 3.27, 4.41], [8.23, 5.47, 8.96], [3.85, 0.63, 15.07], [5.0, 6.72, 14.17], [0.33, 7.3, 0.84], [12.86, 7.18, 6.84], [8.09, 1.76, 4.18], [13.68, 1.74, 13.65], [1.31, 10.64, 7.2], [10.37, 0.37, 13.3], [7.23, 3.27, 0.62], [14.13, 14.94, 6.97]]}}, "density": {"method": "The volume that VASP's r²SCAN+rVV10 gave after the learned potential's quench.", "known_error": "It was about 4% under the measured density in 32 chalcogenide glasses and films.", "g_per_cm3": 5.02}, "thermal_conductivity": {"method": "Calculated by the harmonic theory of Allen and Feldman, in r²SCAN+rVV10 without spin, by our plane-wave PAW DFT code. That relaxed the cell's atoms again at its volume, to 0.003 eV/Å, and found its force constants by perturbation theory, at 300 eV and Γ. They were interpolated to 4×4×4 wavevectors, with the long-ranged forces of the Born charges. A mode's diffusivity sums its couplings to the others by the heat flux, and we gave that sum's delta function a Gaussian's standard deviation of 0.3 meV, which is four spacings of the lower half of the modes. The modes have Bose–Einstein statistics, and the structure is frozen at every temperature. Anharmonicity, the long free paths of sound waves, any electrons' heat and a film's interfaces are left out.", "known_error": "It usually reads low, and it failed its check on changes. For about 35 chalcogenide glasses and films at room temperature, it gave a median of about 0.75 of the measured value, and 0.6 to 1.15 for eight in ten. Most bulk selenides read about 0.7, as did Ge₂Sb₂Te₅, the best-measured film, while one laboratory's films and two Te-rich glasses mostly read high. It followed the changes among bulk Ge–Ga–Se glasses, but among like tellurides it did worse than assuming none. Other temperatures are unchecked, and many such glasses soften or crystallise below 600 K.", "at_300_k_w_per_m_k": 0.122, "along_x_y_and_z_at_300_k_w_per_m_k": [0.115, 0.117, 0.133], "by_temperature_w_per_m_k": {"100 K": 0.115, "150 K": 0.119, "200 K": 0.12, "250 K": 0.121, "300 K": 0.122, "400 K": 0.122, "500 K": 0.122, "600 K": 0.122}}, "dielectric_response": {"method": "Perturbation theory in r²SCAN+rVV10 by our DFT code, on one shifted k-point, with the ions' part from the harmonic modes at Γ. One soft mode can dominate that part in a cell.", "known_error": "These weren't checked against measurements, and defect levels in a quenched cell's gap can inflate them. In 99 chalcogenide cells the electronic constant was a median 6% above that of a method in VASP, and the static one 9%. In this cell, the program warned that the k-points may be too few for this response.", "electronic_dielectric_constant": 12.9, "static_dielectric_constant": 24.1, "mean_born_charges_e": {"Ge": 2.48, "Se": -1.25, "Te": 0.14}}, "run_times": ["r²SCAN+rVV10 relaxation, perturbation theory with a field and Allen–Feldman sums in our DFT code (100 atoms): 3,261 s on 16 vCPUs (AMD EPYC)."]}